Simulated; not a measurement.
{"formula": "Sn2OF2", "space_group": "P2_1/m", "property": "spin–orbit splittings at the band edges", "method": {"name": "r²SCAN with spin–orbit coupling", "program": "dft", "known_error": "In our tests on 11 semiconductors with no atom heavier than tellurium, r²SCAN's split-off energies were typically 5% under the measured ones (in Carrier and Wei, arXiv:cond-mat/0403409), while its gaps are usually too narrow, and its spin splittings have had only one test against measurement (Sakano et al., arXiv:1205.3005)."}, "notes": ["The bands, and so the gap, were made self-consistent with spin–orbit coupling, with no atom moved.", "The crystal has an inversion, which with time reversal keeps every level twofold, so no band's spins are split.", "Coordinates of k are in the reciprocal axes of the conventional cell.", "The remaining notes are on the crystal's structure and ground state.", "The gap in r²SCAN+rVV10 is typically 20 to 30% too narrow, by our tests."], "caution": "The crystal's structure or ground state is in some doubt; see the notes after the results.", "values": {"r²SCAN_gap_without_the_coupling_eV": 1.72, "r²SCAN_gap_with_the_coupling_eV": 1.71, "valence_top_at": "Γ", "conduction_bottom_at": "near k = (0, 0.49, 0)", "valence_spin_splitting_meV": 0, "valence_spin_splitting_coefficient_α_eV_Å": 0, "conduction_spin_splitting_meV": 0, "conduction_spin_splitting_coefficient_α_eV_Å": 0}, "structure": {"cell": {"a": 4.896, "b": 4.091, "c": 8.774, "beta": 96.66}, "sites": [["Sn", "2e", 0.1762, 0.25, 0.1731], ["Sn", "2e", 0.2509, 0.25, 0.5917], ["O", "2e", 0.9555, 0.25, 0.3955], ["F", "2e", 0.8081, 0.25, 0.0396], ["F", "2e", 1.0003, 0.25, 0.7775]], "relaxed_in": "r²SCAN+rVV10", "starting_structure": "a calculated one from the Alexandria database"}, "ground_state": {"method": "r²SCAN+rVV10", "program": "dft", "energy_above_hull_meV_per_atom": 65, "magnetic_order": "none"}, "notes_on_the_results": {"notes": ["Without the coupling, neither edge is a threefold level that lies clear of the other bands, so no split-off energy is given.", "The remaining notes are on the crystal's structure and ground state.", "Another structure of this formula, a measured one (COD 2106752) in space group C2/m, lies 50 meV per atom below the crystal."]}, "run_times": {"this_property": ["r²SCAN single point, 2 runs (10 atoms): 6 s (60 k-points) and 12 s (252 k-points) on 4 vCPUs (AMD EPYC).", "r²SCAN single point with band energies (10 atoms, 60 k-points, bands at 118 k-points): 6 s on 16 vCPUs (AMD EPYC).", "r²SCAN single point with band energies (10 atoms, 60 k-points, bands at 25 k-points): 9 s on 4 vCPUs (Intel Xeon).", "r²SCAN+SOC single point with band energies (10 atoms, 60 k-points, with a search for the band edges over many further k-points): 9 s on 16 vCPUs (AMD EPYC).", "Together these used 5.8 vCPU-minutes."]}}